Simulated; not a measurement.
{"formula": "MgCd4S5", "space_group": "R3m", "property": "point defect", "of": {"defect": "Mg on Cd's site", "site": ["Cd", "3a", 0, 0, 0.7991]}, "method": {"name": "r²SCAN+rVV10 supercell at one k-point, searched from several starting structures in PBEsol, corrected for its size, and set against HSE06's band edges", "program": "VASP 6.6.1, with our DFT code for the band edges and the permittivity, and pydefect 0.10.1 for the correction", "known_error": "This sort of defect wasn't checked systematically, but donors' levels deeper than 0.1 eV were 0.4 eV from measured ones on average, and anion vacancies' 0.6 eV; formation energies were 0.5 eV off for Schottky and Frenkel pairs, nearly all in halides, and a like calculation of neutral oxygen vacancies was 0.8 eV off."}, "notes": ["Charges from +2 to −2 were calculated, in a supercell of 70 atoms whose images lie 10.9 Å apart. There, at one mean-value k-point, away from Γ, VASP relaxed 17 defect structures with PBEsol, and then, with r²SCAN+rVV10, the best at each charge that the defect held. A relaxation stops, often at its first step in the second functional, once it is predicted to gain under 4 meV more in the first or 8 meV in the second, and that gain is counted. One that runs out of steps may have up to 50 meV left. The size correction (after Kumagai and Oba) uses a static permittivity of 8.2 to 8.3 by axis. Of three sites it is on the one that is lowest at a charge of 0, by 0.00 and 0.01 eV in PBEsol. Its other charges were started only there, and on another site its levels may differ. Of the four sites that Cd has, only three were calculated.", "An electron that might trap itself beside it wasn't sought. Places off the site weren't searched at a charge of 0, and so small an ion may lie lower at one. Only the nearest neighbours are listed, so longer bonds may be left out.", "The remaining notes are on the crystal's structure and ground state.", "The gap in r²SCAN+rVV10 is typically 20 to 30% too narrow, by our tests."], "values": {"host_band_gap_eV": 2.39, "stable_charges": [0], "transition_levels": [], "formation_energy_with_fermi_level_at_valence_band_top_eV": {"+2": 0.92, "0": 0.06}, "formation_energy_with_fermi_level_in_mid_gap_eV": 0.06, "growth_for_these_energies": {"favours_the_defect": "most", "chemical_potentials_from_elements_at_0_K_eV": {"Mg": -1.83, "Cd": 0.0}, "in_equilibrium_with": ["the phases into which the crystal would decompose, in its place", "solid MgS from the Materials Project"]}}, "structure": {"cell": {"a": 4.108, "c": 50.325}, "sites": [["Mg", "3a", 0, 0, 0], ["Cd", "3a", 0, 0, 0.2], ["Cd", "3a", 0, 0, 0.398], ["Cd", "3a", 0, 0, 0.6008], ["Cd", "3a", 0, 0, 0.7991], ["S", "3a", 0, 0, 0.1497], ["S", "3a", 0, 0, 0.3476], ["S", "3a", 0, 0, 0.5506], ["S", "3a", 0, 0, 0.7488], ["S", "3a", 0, 0, 0.9515]], "relaxed_in": "r²SCAN+rVV10", "starting_structure": "a calculated one from the Alexandria database"}, "ground_state": {"method": "r²SCAN+rVV10", "program": "our DFT code", "energy_above_hull_meV_per_atom": 16, "magnetic_order": "none"}, "notes_on_the_results": {"notes": ["Aligned by the mean electrostatic potential, HSE06's valence-band top lies 0.38 eV below r²SCAN+rVV10's, and its conduction-band bottom 0.24 eV above r²SCAN+rVV10's, whose gap is 1.77 eV with the supercell's settings. Unless it is said below, a deep level stays put while those edges move, so its depth changes by that edge's shift.", "The defect is neutral at every Fermi level, with no level in the gap. No positive state was found to be stable in the gap (though the crossing (+2/0) lies only 0.43 eV inside the valence band).", "At a charge of 0, it has 4 S at 2.43 Å, where Cd had 4 S at 2.53 Å.", "These energies put the crystal 16 meV per atom above its competing phases of other formulas, which is within the functional's error, so it is taken as level with them, which narrows the chemical potentials' range or fixes them."]}, "run_times": {"this_property": ["Our DFT code, r²SCAN single point, 2 runs (10 atoms): 7 s (49 k-points) and 14 s (196 k-points) on 4 vCPUs (AMD EPYC).", "Our DFT code, r²SCAN single point with band energies, 3 runs (10 atoms): from 8 s (49 k-points, bands at 3 k-points) to 14 s (49 k-points, bands at 28 k-points) on 4 vCPUs (AMD EPYC), summing to 35 s.", "Our DFT code, HSE06 single point (10 atoms, 49 k-points): 30 s on 16 vCPUs (AMD EPYC).", "Our DFT code, r²SCAN DFPT Γ-point phonons, permittivity and Born charges with their ground state (10 atoms, 100 k-points, further k-points of its own for the field's response): 67 s on 16 vCPUs (AMD EPYC).", "pydefect, finite-size charge corrections, 16 runs: 2 to 4 s each on 4 vCPUs, summing to 38 s.", "Its runs, timed or not, include those on the perfect crystal, and any on an element, but not those behind its hull of competing phases."]}}